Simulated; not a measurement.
{"formula": "La6PtSb2", "space_group": "P-62m", "property": "electric field gradients and quadrupole couplings", "method": {"name": "r²SCAN+rVV10", "program": "dft", "known_error": "These runs use the DFT code's usual PAW data, as the ground state did."}, "notes": ["The gradients are for atoms at rest. Vzz is the tensor's principal value of largest size. A coupling is the size of eQVzz/h, for the isotope's tabulated quadrupole moment Q (Stone, IAEA, INDC(NDS)-0833, 2021). A site's number counts its element's sites in the structure's order.", "Spin–orbit coupling is left out, which can move the gradients at and beside Pt and Sb. In our tests it moved some heavy elements' by next to nothing, and Bi's in Bi₂Se₃ by over half.", "We haven't compared a gradient at Pt with measurement, so the known error doesn't cover it.", "The remaining notes are on the crystal's structure and ground state.", "r²SCAN+rVV10 can give a metal moments that are too large, or that the real one lacks, and can choose the wrong order."], "caution": "Some of these results are doubtful; see the notes after them.", "structure": {"cell": {"a": 8.761, "c": 4.232}, "sites": [["La", "3f", 0.4118, 0, 0], ["La", "3g", 0.7559, 0, 0.5], ["Pt", "1a", 0, 0, 0], ["Sb", "2d", "1/3", "2/3", 0.5]], "relaxed_in": "r²SCAN+rVV10", "starting_structure": "a calculated one from the Alexandria database"}, "values": {"sites": {"La1": {"Vzz_1e21_V_per_m2": 12.1, "asymmetry": 0.11, "isotope": "139La", "quadrupole_coupling_size_MHz": 60.4, "highest_NQR_line_MHz": 12.9}, "La2": {"Vzz_1e21_V_per_m2": 2.45, "asymmetry": 0.38, "isotope": "139La", "quadrupole_coupling_size_MHz": 12.2, "highest_NQR_line_MHz": 2.57}, "Pt": {"Vzz_1e21_V_per_m2": 25.1, "asymmetry": 0.1, "Vzz_axis": "along c"}, "Sb": {"Vzz_1e21_V_per_m2": 0.89, "asymmetry": 0.15, "isotope": "121Sb", "quadrupole_coupling_size_MHz": 11.7, "highest_NQR_line_MHz": 3.49}}}, "ground_state": {"method": "r²SCAN+rVV10", "program": "dft", "energy_above_hull_meV_per_atom": 36, "magnetic_order": "ferrimagnetic"}, "notes_on_the_results": {"notes": ["By Löwdin's projections in the DFT code, Pt's d orbitals hold 8.89 electrons, and dxy + dx²−y² − (dxz + dyz)/2 − dz² is +0.08, with z along the axis of Vzz. These counts move charge from anions to cations, so they compare only between sites with like neighbours, and to about 0.03 electron. A positive imbalance makes Vzz more positive, but uneven p orbitals, which aren't counted, often outweigh it.", "The gradient at Pt is what is left of large parts that cancel.", "At La1, La2 and Sb, a coarser mesh of k-points may change the gradient by up to a quarter, or by 0.04 × 10²¹ V/m² where it is small.", "The gradients are those of the magnetic state, whose order, uneven filling of the orbitals or slight distortion can give a site a gradient or an asymmetry that the structure's symmetry forbids. Where it makes a site's atoms differ, the largest is given. Vzz runs from +11.3 to +12.1 at La1 and from −2.39 to +2.45 at La2. An NQR line leaves out the hyperfine field of that order, which would split it.", "The remaining notes are on the crystal's structure and ground state.", "In its magnetic order, a distortion shifts atoms by up to 0.02 Å, which is averaged out in the structure that is given."]}, "run_times": {"this_property": ["r²SCAN+rVV10 single point with electric field gradients (9 atoms, 1,440 k-points, spin-polarised): 13 min on 16 vCPUs (Intel Xeon).", "r²SCAN+rVV10 single point with electric field gradients on a coarser k-mesh as a check (9 atoms, 660 k-points, spin-polarised): 7.4 min on 16 vCPUs (Intel Xeon).", "r²SCAN+rVV10 single point, 2 runs (9 atoms, 360 k-points, spin-polarised): 1.8 to 7.0 min each on 16 vCPUs (AMD EPYC).", "Together these used 7.8 vCPU-hours."]}}